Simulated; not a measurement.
{"material": "amorphous Ta₀.₉Sr₀.₁O₁.₇₁N₀.₄₃ on InP", "family": "amorphous insulators on silicon, germanium and other cubic channels", "design": {"channel": "InP", "host": "Ta", "guest": "Sr", "share": 0.1, "nitrogen": 0.2}, "what": "one periodic stack of amorphous Ta₀.₉Sr₀.₁O₁.₇₁N₀.₄₃ and InP(001), with two interfaces", "formula": "In48Sr4Ta39N21O82P40", "method": "A stack is periodic, with two abrupt interfaces on InP(001), and has no native oxide, interlayer, hydrogen or fixed charge. Both of the channel's faces end in In. The insulator has just enough extra anions to take the electrons of the faces' cut bonds. The insulator was melted and quenched between the faces by the learned potential PET-MAD, with every mass set to 25 u, under restraints that keep the channel whole, its back bonds free of anions, the anions apart and the film unpolarised. Then r²SCAN relaxed it for up to about eight steps at one k-point, with the channel's inner planes held, and lined up the two sides by the potentials at their atoms. The insulator's edges are medians over 6 cells of the glass alone, which PET-MAD quenched and r²SCAN relaxed. They are from PBE0 with 1/ε∞ of exact exchange, in one snapshot of PET-MAD's zero-point and 300 K vibrations. The channel's edges are HSE06's at r²SCAN's lattice, with the valence edge raised as spin–orbit coupling raises r²SCAN's. The code is our DFT code, but for the channel's lattice and spin–orbit shift and the glass's ε∞, which are VASP's.", "check_against_measurements": {"summary": "This method failed its check, against internal photoemission from one group on 12 channels and photoemission from seven groups on silicon. Between channels, a change in the insulator's conduction edge over the channel's valence edge was 0.68 eV off (root mean square), where 0.5 was allowed and predicting no change gives 0.70. A change of insulator was 0.69 eV off for electrons, against 0.64, and 0.87 for holes, against 0.92. Without silica, both were about twice as far off as predicting no change. Against internal photoemission, the conduction edges of insulators other than silica lay 0.5 eV too low on silicon, on average, and 0.5 eV too high on germanium. Barriers for holes were 0.7 eV too high on average, and Al₂O₃'s and HfO₂'s on silicon 0.9 to 2.3 eV too high. Nine of the alloy channels weren't compared, SiGe among them. The channel's gap, which the barrier for electrons subtracts, is unchecked, as are the density, the permittivity and the bonds.", "properties": {}}, "caveats": ["The potential feels no long-range field, and it sets where the ions near the interface end up, and so the interface's dipole. Melting eight pairs again in r²SCAN moved their mean barriers by up to 0.7 eV, and the standard errors leave that out.", "A stack has a gap if r²SCAN gives it over 0.3 eV at its one k-point. The others are averaged in, and the mean is unsound if they are the majority.", "By our own rule, a cell is partly crystallised if its cations' strongest Bragg peak is over half a perfect crystal's. Glassy ones have 0.15 to 0.4 of it, and some lie between.", "The hybrid's gaps of these glasses can miss those of real films by about 2 eV either way. Silica's is 9.9 eV against a measured 8.9 (Afanas'ev and Stesmans, 2000)."], "this_stack": {"electron_barrier_ev": 1.384, "hole_barrier_ev": 1.646, "r2scan_gap_at_one_k_point_ev": 1.672}, "mean_of_all_stacks": {"electron_barrier_ev": 1.548, "hole_barrier_ev": 1.48, "percent_with_a_gap": 100.0}, "partly_crystallised": false, "strongest_bragg_peak_of_the_cations": 0.203, "mean_atom_of_the_channel_faces": {"bonds_to_insulator_anions": 2.438, "bonds_to_insulator_cations": 0.188, "bonds_along_the_face": 0.0, "share_with_under_four_bonds": 0.0}, "largest_force_left_ev_angstrom": 0.092, "quench_ps": 13.8, "structure_from_learned_potential": {"lattice_angstrom": [[11.81, 0.0, 0.0], [0.0, 11.81, 0.0], [0.0, 0.0, 33.769]], "sites_fractional": [["In", 0.0297, 0.0296, 0.4504], ["In", 0.2384, 0.2377, 0.4371], ["In", 0.01, 0.5394, 0.4492], ["In", 0.2569, 0.7405, 0.4421], ["In", 0.4978, 0.0297, 0.4368], ["In", 0.7378, 0.2062, 0.4397], ["In", 0.5245, 0.515, 0.4292], ["In", 0.7486, 0.755, 0.4274], ["P", 0.1183, 0.3864, 0.3996], ["P", 0.3659, 0.1299, 0.3898], ["P", 0.1292, 0.8796, 0.4015], ["P", 0.3748, 0.6272, 0.3923], ["P", 0.6382, 0.3652, 0.3954], ["P", 0.8893, 0.1166, 0.3969], ["P", 0.6169, 0.8889, 0.3919], ["P", 0.8835, 0.6248, 0.3931], ["In", 0.0024, 0.2556, 0.3528], ["In", 0.2456, 0.9944, 0.3503], ["In", 0.0074, 0.7579, 0.3516], ["In", 0.2458, 0.4965, 0.3514], ["In", 0.5015, 0.2534, 0.35], ["In", 0.7555, 0.0033, 0.3503], ["In", 0.5008, 0.7543, 0.3495], ["In", 0.7536, 0.4986, 0.3502], ["P", 0.125, 0.125, 0.306], ["P", 0.375, 0.375, 0.306], ["P", 0.125, 0.625, 0.306], ["P", 0.375, 0.875, 0.306], ["P", 0.625, 0.125, 0.306], ["P", 0.875, 0.375, 0.306], ["P", 0.625, 0.625, 0.306], ["P", 0.875, 0.875, 0.306], ["In", 0.0, 0.0, 0.2623], ["In", 0.25, 0.25, 0.2623], ["In", 0.0, 0.5, 0.2623], ["In", 0.25, 0.75, 0.2623], ["In", 0.5, 0.0, 0.2623], ["In", 0.75, 0.25, 0.2623], ["In", 0.5, 0.5, 0.2623], ["In", 0.75, 0.75, 0.2623], ["P", 0.125, 0.375, 0.2186], ["P", 0.375, 0.125, 0.2186], ["P", 0.125, 0.875, 0.2186], ["P", 0.375, 0.625, 0.2186], ["P", 0.625, 0.375, 0.2186], ["P", 0.875, 0.125, 0.2186], ["P", 0.625, 0.875, 0.2186], ["P", 0.875, 0.625, 0.2186], ["In", 0.0, 0.25, 0.1749], ["In", 0.25, 0.0, 0.1749], ["In", 0.0, 0.75, 0.1749], ["In", 0.25, 0.5, 0.1749], ["In", 0.5, 0.25, 0.1749], ["In", 0.75, 0.0, 0.1749], ["In", 0.5, 0.75, 0.1749], ["In", 0.75, 0.5, 0.1749], ["P", 0.125, 0.125, 0.1311], ["P", 0.375, 0.375, 0.1311], ["P", 0.125, 0.625, 0.1311], ["P", 0.375, 0.875, 0.1311], ["P", 0.625, 0.125, 0.1311], ["P", 0.875, 0.375, 0.1311], ["P", 0.625, 0.625, 0.1311], ["P", 0.875, 0.875, 0.1311], ["In", 0.9939, 0.0028, 0.0871], ["In", 0.2487, 0.2542, 0.0883], ["In", 0.9993, 0.5041, 0.087], ["In", 0.2487, 0.7498, 0.086], ["In", 0.5049, 0.9922, 0.0884], ["In", 0.7487, 0.2526, 0.0895], ["In", 0.4962, 0.5076, 0.0866], ["In", 0.7484, 0.7525, 0.0847], ["P", 0.1321, 0.3846, 0.0439], ["P", 0.3762, 0.12, 0.0493], ["P", 0.1084, 0.8651, 0.046], ["P", 0.3877, 0.6403, 0.0394], ["P", 0.6254, 0.3779, 0.0459], ["P", 0.8743, 0.1393, 0.0451], ["P", 0.6218, 0.8793, 0.0363], ["P", 0.8799, 0.632, 0.0407], ["In", 0.0008, 0.2667, 0.9997], ["In", 0.2291, 0.0155, 0.0101], ["In", 0.0189, 0.7299, 0.9891], ["In", 0.2605, 0.511, 0.0003], ["In", 0.5139, 0.2323, 0.0073], ["In", 0.7349, 0.0345, 1.0], ["In", 0.461, 0.8082, 0.9876], ["In", 0.7686, 0.4806, 0.0046], ["O", 0.5387, 0.0994, 0.7024], ["Ta", 0.6986, 0.5415, 0.5599], ["Sr", 0.954, 0.7432, 0.8692], ["O", 0.9238, 0.418, 0.9756], ["Sr", 0.9385, 0.329, 0.7341], ["O", 0.199, 0.3826, 0.5124], ["N", 0.037, 0.2886, 0.8422], ["O", 0.3432, 0.835, 0.638], ["O", 0.892, 0.7294, 0.7991], ["O", 0.8801, 0.3417, 0.8926], ["O", 0.9319, 0.1941, 0.9438], ["O", 0.5965, 0.3681, 0.6869], ["O", 0.2345, 0.0971, 0.8333], ["O", 0.7377, 0.4939, 0.9437], ["Ta", 0.9357, 0.4229, 0.8398], ["N", 0.9087, 0.6946, 0.6392], ["O", 0.4552, 0.0379, 0.8606], ["O", 0.1855, 0.7377, 0.5805], ["Ta", 0.9432, 0.6416, 0.582], ["O", 0.9546, 0.6989, 0.4792], ["O", 0.9505, 0.9369, 0.4937], ["O", 0.1593, 0.7027, 0.8934], ["Ta", 0.859, 0.3445, 0.5252], ["O", 0.1614, 0.9512, 0.7482], ["O", 0.4378, 0.3388, 0.5582], ["O", 0.3081, 0.9309, 0.5658], ["O", 0.2, 0.4091, 0.7959], ["N", 0.9061, 0.5541, 0.7251], ["Ta", 0.888, 0.5028, 0.9254], ["O", 0.5174, 0.6633, 0.6361], ["Ta", 0.8893, 0.801, 0.5115], ["N", 0.5183, 0.8438, 0.6854], ["O", 0.3178, 0.2326, 0.7123], ["N", 0.2715, 0.9294, 0.9001], ["N", 0.1267, 0.1572, 0.4804], ["O", 0.4274, 0.2046, 0.9132], ["O", 0.0078, 0.5286, 0.8044], ["Ta", 0.9291, 0.8324, 0.6674], ["Ta", 0.646, 0.2203, 0.6997], ["Ta", 0.3706, 0.4066, 0.5129], ["O", 0.1046, 0.1128, 0.6966], ["Ta", 0.3929, 0.7059, 0.6743], ["O", 0.7014, 0.6042, 0.6752], ["Ta", 0.6176, 0.9307, 0.5821], ["N", 0.0168, 0.5021, 0.6337], ["O", 0.0745, 0.8845, 0.8415], ["Ta", 0.2177, 0.8693, 0.607], ["O", 0.9319, 0.4376, 0.4906], ["O", 0.8654, 0.4712, 0.5781], ["N", 0.1055, 0.8673, 0.6636], ["O", 0.2642, 0.6136, 0.6563], ["O", 0.2144, 0.2765, 0.8855], ["Ta", 0.1663, 0.4832, 0.6554], ["Ta", 0.591, 0.743, 0.4986], ["Ta", 0.3785, 0.8927, 0.5159], ["O", 0.2774, 0.4528, 0.9404], ["N", 0.1426, 0.4295, 0.707], ["O", 0.7762, 0.8292, 0.6904], ["O", 0.6437, 0.321, 0.8486], ["O", 0.4617, 0.7984, 0.4714], ["O", 0.3685, 0.2646, 0.8208], ["Ta", 0.6505, 0.7643, 0.6627], ["Ta", 0.7101, 0.24, 0.8106], ["O", 0.8251, 0.2271, 0.4934], ["O", 0.0702, 0.0791, 0.991], ["O", 0.5133, 0.9955, 0.6166], ["Ta", 0.2418, 0.7913, 0.934], ["Ta", 0.3973, 0.0383, 0.9149], ["O", 0.2179, 0.3566, 0.6271], ["O", 0.1326, 0.2775, 0.9527], ["O", 0.1339, 0.698, 0.7608], ["N", 0.7344, 0.8165, 0.4893], ["Ta", 0.4285, 0.1231, 0.8133], ["O", 0.9326, 0.6505, 0.9396], ["O", 0.4299, 0.4206, 0.6333], ["O", 0.1454, 0.0194, 0.6048], ["O", 0.9728, 0.7913, 0.5628], ["N", 0.5342, 0.8651, 0.5392], ["O", 0.3611, 0.0563, 0.769], ["O", 0.3746, 0.3205, 0.9848], ["O", 0.2504, 0.2095, 0.5668], ["Ta", 0.9946, 0.0256, 0.9462], ["Ta", 0.1956, 0.6447, 0.528], ["O", 0.6279, 0.6411, 0.4537], ["O", 0.3672, 0.4533, 0.7495], ["O", 0.4067, 0.1754, 0.6337], ["O", 0.6391, 0.16, 0.9736], ["Ta", 0.1412, 0.2456, 0.5279], ["O", 0.3752, 0.0138, 0.4826], ["O", 0.4678, 0.5825, 0.6993], ["O", 0.6163, 0.1162, 0.4649], ["Ta", 0.2368, 0.1041, 0.7331], ["N", 0.8074, 0.6616, 0.5515], ["O", 0.2863, 0.108, 0.9538], ["O", 0.3822, 0.7251, 0.9358], ["N", 0.7315, 0.1603, 0.6589], ["N", 0.258, 0.7843, 0.5039], ["Ta", 0.1928, 0.2702, 0.824], ["O", 0.9824, 0.7868, 0.7211], ["O", 0.8389, 0.357, 0.8021], ["O", 0.3028, 0.7649, 0.7176], ["N", 0.8416, 0.389, 0.6642], ["O", 0.7378, 0.0378, 0.5766], ["Ta", 0.1505, 0.8238, 0.7191], ["O", 0.8447, 0.9804, 0.9539], ["Ta", 0.0368, 0.2684, 0.9034], ["O", 0.2721, 0.5243, 0.8595], ["O", 0.8618, 0.547, 0.8693], ["O", 0.711, 0.4204, 0.5245], ["Ta", 0.861, 0.5513, 0.6726], ["O", 0.4912, 0.9562, 0.9461], ["Ta", 0.1553, 0.994, 0.865], ["O", 0.1715, 0.65, 0.967], ["Ta", 0.2968, 0.273, 0.9389], ["O", 0.7374, 0.2354, 0.7444], ["Ta", 0.4594, 0.9932, 0.6703], ["O", 0.1642, 0.5999, 0.473], ["O", 0.2915, 0.8696, 0.9827], ["Ta", 0.2518, 0.3574, 0.7413], ["N", 0.0543, 0.088, 0.8958], ["O", 0.5793, 0.6273, 0.5388], ["Sr", 0.7165, 0.223, 0.9083], ["Ta", 0.8218, 0.1218, 0.6161], ["O", 0.7781, 0.1398, 0.842], ["O", 0.3661, 0.2955, 0.4745], ["Ta", 0.9248, 0.3574, 0.6184], ["O", 0.3145, 0.0069, 0.6885], ["N", 0.1679, 0.2122, 0.7687], ["Ta", 0.3532, 0.2883, 0.6048], ["N", 0.9775, 0.1992, 0.6305], ["N", 0.6841, 0.8181, 0.6125], ["O", 0.0666, 0.8737, 0.9455], ["O", 0.5721, 0.1535, 0.7943], ["Sr", 0.2925, 0.5921, 0.7933], ["O", 0.4641, 0.5008, 0.4856], ["O", 0.0591, 0.5798, 0.5492], ["Ta", 0.9769, 0.6496, 0.7658], ["N", 0.9065, 0.9844, 0.6416], ["O", 0.0048, 0.2909, 0.552], ["O", 0.8126, 0.2654, 0.5847], ["N", 0.054, 0.4546, 0.8992], ["Ta", 0.5471, 0.4991, 0.656], ["Ta", 0.1896, 0.5418, 0.9033], ["O", 0.3106, 0.5486, 0.5416], ["O", 0.6466, 0.4938, 0.6102], ["Ta", 0.0529, 0.0611, 0.6472]]}, "structure_after_r2scan": {"lattice_angstrom": [[11.81, 0.0, 0.0], [0.0, 11.81, 0.0], [0.0, 0.0, 33.769]], "sites_fractional": [["In", 0.0267, 0.0214, 0.4495], ["In", 0.2393, 0.229, 0.4351], ["In", 0.0114, 0.5268, 0.448], ["In", 0.2517, 0.7307, 0.4413], ["In", 0.4996, 0.0263, 0.4362], ["In", 0.74, 0.2022, 0.4392], ["In", 0.5282, 0.5148, 0.427], ["In", 0.7484, 0.7502, 0.427], ["P", 0.1208, 0.3814, 0.3991], ["P", 0.3687, 0.1244, 0.3886], ["P", 0.1286, 0.8738, 0.4012], ["P", 0.3758, 0.6255, 0.3915], ["P", 0.6408, 0.3618, 0.395], ["P", 0.8899, 0.1127, 0.3961], ["P", 0.6175, 0.8853, 0.3921], ["P", 0.8847, 0.6205, 0.3931], ["In", 0.002, 0.2539, 0.3524], ["In", 0.2439, 0.9913, 0.35], ["In", 0.0055, 0.7553, 0.3514], ["In", 0.2458, 0.4952, 0.351], ["In", 0.5019, 0.2529, 0.3498], ["In", 0.7539, 0.0015, 0.3501], ["In", 0.5003, 0.7538, 0.349], ["In", 0.7532, 0.498, 0.35], ["P", 0.125, 0.125, 0.306], ["P", 0.375, 0.375, 0.306], ["P", 0.125, 0.625, 0.306], ["P", 0.375, 0.875, 0.306], ["P", 0.625, 0.125, 0.306], ["P", 0.875, 0.375, 0.306], ["P", 0.625, 0.625, 0.306], ["P", 0.875, 0.875, 0.306], ["In", 0.0, 0.0, 0.2623], ["In", 0.25, 0.25, 0.2623], ["In", 0.0, 0.5, 0.2623], ["In", 0.25, 0.75, 0.2623], ["In", 0.5, 0.0, 0.2623], ["In", 0.75, 0.25, 0.2623], ["In", 0.5, 0.5, 0.2623], ["In", 0.75, 0.75, 0.2623], ["P", 0.125, 0.375, 0.2186], ["P", 0.375, 0.125, 0.2186], ["P", 0.125, 0.875, 0.2186], ["P", 0.375, 0.625, 0.2186], ["P", 0.625, 0.375, 0.2186], ["P", 0.875, 0.125, 0.2186], ["P", 0.625, 0.875, 0.2186], ["P", 0.875, 0.625, 0.2186], ["In", 0.0, 0.25, 0.1749], ["In", 0.25, 0.0, 0.1749], ["In", 0.0, 0.75, 0.1749], ["In", 0.25, 0.5, 0.1749], ["In", 0.5, 0.25, 0.1749], ["In", 0.75, 0.0, 0.1749], ["In", 0.5, 0.75, 0.1749], ["In", 0.75, 0.5, 0.1749], ["P", 0.125, 0.125, 0.1311], ["P", 0.375, 0.375, 0.1311], ["P", 0.125, 0.625, 0.1311], ["P", 0.375, 0.875, 0.1311], ["P", 0.625, 0.125, 0.1311], ["P", 0.875, 0.375, 0.1311], ["P", 0.625, 0.625, 0.1311], ["P", 0.875, 0.875, 0.1311], ["In", 0.9931, 0.0023, 0.0866], ["In", 0.2483, 0.2543, 0.0882], ["In", 0.9988, 0.504, 0.0863], ["In", 0.2486, 0.7489, 0.0856], ["In", 0.505, 0.992, 0.088], ["In", 0.7479, 0.2527, 0.0894], ["In", 0.4958, 0.5082, 0.0865], ["In", 0.7477, 0.7533, 0.0842], ["P", 0.132, 0.3836, 0.043], ["P", 0.3727, 0.1173, 0.0487], ["P", 0.1039, 0.8597, 0.0455], ["P", 0.3864, 0.6381, 0.038], ["P", 0.6226, 0.3759, 0.0452], ["P", 0.8711, 0.1383, 0.0443], ["P", 0.6201, 0.8797, 0.0351], ["P", 0.876, 0.6296, 0.039], ["In", 0.0019, 0.2624, 0.9995], ["In", 0.2263, 0.0084, 0.0101], ["In", 0.0155, 0.7248, 0.9873], ["In", 0.262, 0.505, 0.9983], ["In", 0.5091, 0.2303, 0.0071], ["In", 0.7297, 0.0376, 0.9982], ["In", 0.4594, 0.8024, 0.987], ["In", 0.7674, 0.4739, 0.003], ["O", 0.5431, 0.0678, 0.7017], ["Ta", 0.6999, 0.5171, 0.5583], ["Sr", 0.9483, 0.7343, 0.8656], ["O", 0.9241, 0.4148, 0.9747], ["Sr", 0.94, 0.3042, 0.7342], ["O", 0.1997, 0.3738, 0.506], ["N", 0.0328, 0.2798, 0.8407], ["O", 0.3548, 0.8149, 0.6398], ["O", 0.8903, 0.7155, 0.7956], ["O", 0.8781, 0.3319, 0.8916], ["O", 0.9323, 0.1867, 0.9439], ["O", 0.5972, 0.3396, 0.6844], ["O", 0.2326, 0.0893, 0.8335], ["O", 0.7337, 0.4699, 0.9411], ["Ta", 0.9289, 0.4117, 0.839], ["N", 0.909, 0.6727, 0.6376], ["O", 0.4548, 0.0335, 0.8607], ["O", 0.1935, 0.7226, 0.579], ["Ta", 0.9429, 0.6179, 0.5809], ["O", 0.9625, 0.6842, 0.4793], ["O", 0.9596, 0.9215, 0.4937], ["O", 0.1554, 0.6996, 0.8921], ["Ta", 0.8646, 0.3249, 0.5236], ["O", 0.1634, 0.9279, 0.7485], ["O", 0.4512, 0.3343, 0.5548], ["O", 0.3234, 0.909, 0.566], ["O", 0.1951, 0.3947, 0.7919], ["N", 0.9127, 0.5306, 0.7239], ["Ta", 0.887, 0.4958, 0.9241], ["O", 0.5233, 0.642, 0.6366], ["Ta", 0.8967, 0.7869, 0.5113], ["N", 0.5254, 0.8103, 0.6898], ["O", 0.3148, 0.2078, 0.711], ["N", 0.2707, 0.9233, 0.8989], ["N", 0.1276, 0.1472, 0.478], ["O", 0.4262, 0.2019, 0.9118], ["O", 0.0047, 0.5171, 0.8047], ["Ta", 0.9329, 0.8093, 0.6663], ["Ta", 0.646, 0.1925, 0.699], ["Ta", 0.3725, 0.3915, 0.5099], ["O", 0.1053, 0.0862, 0.6962], ["Ta", 0.3986, 0.6782, 0.6752], ["O", 0.7077, 0.5783, 0.675], ["Ta", 0.6182, 0.9125, 0.5855], ["N", 0.0175, 0.4848, 0.6309], ["O", 0.0695, 0.8791, 0.8408], ["Ta", 0.2314, 0.8506, 0.6066], ["O", 0.9334, 0.4189, 0.4883], ["O", 0.8683, 0.4495, 0.5769], ["N", 0.1113, 0.8446, 0.663], ["O", 0.2664, 0.5948, 0.6559], ["O", 0.2106, 0.2689, 0.884], ["Ta", 0.1679, 0.465, 0.6524], ["Ta", 0.6045, 0.7259, 0.5015], ["Ta", 0.3884, 0.8712, 0.5147], ["O", 0.2746, 0.4482, 0.9378], ["N", 0.1411, 0.4011, 0.7023], ["O", 0.7833, 0.8048, 0.6911], ["O", 0.6265, 0.3331, 0.841], ["O", 0.4785, 0.7804, 0.4734], ["O", 0.3634, 0.2576, 0.819], ["Ta", 0.6573, 0.7384, 0.6639], ["Ta", 0.699, 0.2378, 0.8088], ["O", 0.8354, 0.2047, 0.4924], ["O", 0.0687, 0.0741, 0.991], ["O", 0.5136, 0.9791, 0.62], ["Ta", 0.2398, 0.7858, 0.9334], ["Ta", 0.3951, 0.0321, 0.9148], ["O", 0.2209, 0.3455, 0.6219], ["O", 0.1302, 0.2734, 0.9512], ["O", 0.1367, 0.6751, 0.7603], ["N", 0.7433, 0.8051, 0.489], ["Ta", 0.4229, 0.1147, 0.8132], ["O", 0.9247, 0.6453, 0.9377], ["O", 0.4328, 0.4112, 0.6313], ["O", 0.1557, 0.9975, 0.6045], ["O", 0.9726, 0.7697, 0.5631], ["N", 0.5433, 0.8435, 0.5418], ["O", 0.3591, 0.0374, 0.7703], ["O", 0.3715, 0.3204, 0.9831], ["O", 0.2609, 0.2028, 0.561], ["Ta", 0.9902, 0.0201, 0.9468], ["Ta", 0.1991, 0.6271, 0.5271], ["O", 0.638, 0.6281, 0.4545], ["O", 0.366, 0.4301, 0.7456], ["O", 0.4194, 0.1734, 0.6284], ["O", 0.633, 0.1624, 0.9712], ["Ta", 0.1459, 0.2377, 0.5245], ["O", 0.3818, 0.9928, 0.4818], ["O", 0.4761, 0.5566, 0.6993], ["O", 0.6164, 0.1154, 0.4642], ["Ta", 0.2357, 0.0818, 0.7339], ["N", 0.8066, 0.639, 0.5494], ["O", 0.2861, 0.1044, 0.9529], ["O", 0.3784, 0.7176, 0.9344], ["N", 0.7359, 0.136, 0.6584], ["N", 0.2651, 0.7681, 0.503], ["Ta", 0.188, 0.2607, 0.8227], ["O", 0.9891, 0.7646, 0.7196], ["O", 0.8345, 0.3462, 0.8002], ["O", 0.3086, 0.7385, 0.7183], ["N", 0.8496, 0.3654, 0.6633], ["O", 0.7408, 0.0146, 0.5766], ["Ta", 0.1569, 0.8009, 0.719], ["O", 0.8432, 0.9712, 0.9558], ["Ta", 0.033, 0.2586, 0.9028], ["O", 0.2612, 0.5165, 0.8575], ["O", 0.8531, 0.5361, 0.8681], ["O", 0.7154, 0.3966, 0.5226], ["Ta", 0.8682, 0.5267, 0.6716], ["O", 0.489, 0.9486, 0.9453], ["Ta", 0.1513, 0.9867, 0.8647], ["O", 0.1677, 0.6418, 0.9649], ["Ta", 0.2952, 0.2692, 0.9372], ["O", 0.7368, 0.2144, 0.7436], ["Ta", 0.4626, 0.9546, 0.6729], ["O", 0.167, 0.5878, 0.4719], ["O", 0.289, 0.8642, 0.9816], ["Ta", 0.2491, 0.3356, 0.7386], ["N", 0.0518, 0.0814, 0.8957], ["O", 0.5791, 0.5994, 0.5377], ["Sr", 0.684, 0.258, 0.9073], ["Ta", 0.8256, 0.0989, 0.6155], ["O", 0.756, 0.1476, 0.8458], ["O", 0.3688, 0.2727, 0.4745], ["Ta", 0.9314, 0.3346, 0.6168], ["O", 0.3183, 0.9822, 0.6904], ["N", 0.1638, 0.1933, 0.7678], ["Ta", 0.362, 0.2824, 0.6], ["N", 0.9833, 0.1756, 0.6289], ["N", 0.6882, 0.7982, 0.6141], ["O", 0.0648, 0.8688, 0.945], ["O", 0.564, 0.148, 0.7921], ["Sr", 0.3024, 0.572, 0.7911], ["O", 0.4542, 0.4896, 0.4806], ["O", 0.0643, 0.5616, 0.5491], ["Ta", 0.9779, 0.6325, 0.7641], ["N", 0.9122, 0.961, 0.6402], ["O", 0.0109, 0.2789, 0.5511], ["O", 0.8181, 0.2429, 0.5845], ["N", 0.0476, 0.4497, 0.8983], ["Ta", 0.5555, 0.4753, 0.6555], ["Ta", 0.1836, 0.5385, 0.9021], ["O", 0.3116, 0.5302, 0.5414], ["O", 0.6529, 0.4705, 0.6094], ["Ta", 0.0584, 0.0376, 0.6461]]}, "definitions": "The barrier for holes is the channel's valence edge less the insulator's, and that for electrons is the insulator's conduction edge less the channel's. By our own rule, the glass's valence edge passes over one filled level for every 20 anions, which in oxides usually puts it 0.2 to 0.7 eV under the highest, and with nitrogen can put it further. Its conduction edge passes over up to as many empty levels that are spread over fewer than ten atoms.", "run_times": ["r²SCAN and HSE06 on the channel's crystal in our DFT code (8 atoms): 28 s on 16 vCPUs (AMD EPYC).", "melt, quench and vibrations of the glass with PET-MAD, 6 runs (94 atoms): 1,046 to 1,447 s each on 4 vCPUs (Intel Xeon).", "r²SCAN relaxation of the glass in our DFT code, 6 runs (94 atoms): 222 to 1,419 s each on 16 vCPUs (Intel Xeon).", "levels of the glass in our DFT code, once with HSE06 and twice with dielectric-dependent PBE0, 6 runs (94 atoms): 174 to 689 s each on 16 vCPUs (AMD EPYC, Intel Xeon).", "melt and quench of the insulator on the channel with PET-MAD, 10 runs (234 atoms): 717 to 6,913 s each on 16 vCPUs (AMD EPYC, Intel Xeon).", "r²SCAN relaxation of the stack in our DFT code, 10 runs (234 atoms): 227 to 833 s each on 16 vCPUs (AMD EPYC, Intel Xeon)."]}